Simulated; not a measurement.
{"formula": "La2S3", "space_group": "Pnma", "property": "sound speeds, the Debye temperature, and rough estimates of the thermal conductivity", "method": {"name": "Christoffel's equation for sound, starting from the crystal as relaxed in r²SCAN+D3", "program": "dft", "run_in": "r²SCAN+D3", "by_quantity": ["Debye temperature, longitudinal speed of sound, transverse speed of sound: r²SCAN+D3, from the elastic constants"], "in_general": "The elastic constants, from strained cells in the ground state's own method, give the speeds and the Debye temperature. Cahill's model gives the conductivity of a glass, and Slack's formula a rough one for the crystal, with no scattering calculated and the anharmonicity guessed from Poisson's ratio. In our test on 51 measured crystals, with r²SCAN's elastic constants, Slack's was typically off by a factor of 2.6, either way. The ground state's own program gives the stresses. Our own scripts fit the elastic constants to them, and apply the published formulas."}, "structure": {"cell": {"a": 7.58, "b": 4.146, "c": 15.828}, "sites": [["La", "4c", 0.145, 0.25, 0.2045], ["La", "4c", 0.2645, 0.25, 0.9558], ["S", "4c", 0.0106, 0.25, 0.3904], ["S", "4c", 0.1463, 0.25, 0.7802], ["S", "4c", 0.3714, 0.25, 0.5671]], "relaxed_in": "r²SCAN+D3", "starting_structure": "a measured one from the Crystallography Open Database"}, "values": {"longitudinal_sound_speed_of_a_polycrystal_in_km/s": 5.02, "shear_sound_speed_of_a_polycrystal_in_km/s": 2.72, "Debye_mean_of_the_sound_speeds_in_km/s": 3.02, "highest_sound_speed_in_any_direction_in_km/s": 5.35, "lowest_sound_speed_in_any_direction_in_km/s": 2.41, "acoustic_impedance_of_a_polycrystal_in_MRayl": 25.1, "Debye_temperature_from_the_elastic_constants_in_K": 308, "least_lattice_thermal_conductivity_at_300_K_by_Cahill's_model_in_W/(m_K)": 0.63, "lattice_thermal_conductivity_at_300_K_by_Slack's_formula_in_W/(m_K)": 3.0}, "notes_on_the_results": {"notes": ["Sound, from the elastic constants by the DFT code's r²SCAN+D3: in a polycrystal 5.02 km/s lengthwise and 2.72 in shear, from a bulk modulus of 76.6 GPa, a shear modulus of 36.8 GPa and a density of 4.99 g/cm³. Its acoustic impedance is 25.1 MRayl.", "The three waves' speeds in km/s are 4.61, 2.92 and 2.78 along a; 5.35, 2.92 and 2.72 along b; 4.86, 2.78 and 2.72 along c. Over all directions they range from 2.41 to 5.35.", "Debye temperature: 308 K, from a mean speed of 3.02 km/s, which is over the single crystal's directions and weights the slowest waves most.", "Cahill's model gives 0.63 W/(m K) at 300 K for the conductivity that its lattice would have as a glass, which is roughly the least that it could have.", "Slack's formula gives 3 W/(m K) at 300 K, for 20 atoms in the primitive cell and a Grüneisen parameter of 1.73, which is only guessed from Poisson's ratio, 0.29. No scattering of phonons was calculated."]}, "run_times": {"this_calculation": ["r²SCAN+D3 relaxation in a fixed cell for the elastic constants, 7 runs (20 atoms, 48 k-points): from 14 s (4 steps) to 24 s (5 steps) on 16 vCPUs, summing to 2.1 min."]}}